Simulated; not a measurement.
{"formula": "TiRuPdAl", "space_group": "P4mm", "property": "plasma frequency and Fermi velocity", "method": {"name": "r²SCAN", "program": "The DFT code and BoltzTraP2 26.3.1", "known_error": "In our tests on 28 metals, its plasma frequencies missed the measured ones by 13% in the median and were mostly too high, most of all in the magnets Fe and FeSn, at 1.7 and 2.6 times the measured."}, "notes": ["BoltzTraP2 interpolated the bands from 324 irreducible k-points. The sums over the Fermi surface are at 300 K, without spin–orbit coupling. The plasma frequency is Drude's, unscreened. All electrons are taken to have one mean free path λ, which isn't calculated. Correlations that make electrons heavier are left out."], "values": {"plasma_frequency_eV": 3.46, "rms_fermi_velocity_1e5_m_per_s": 3.78, "resistivity_times_mean_free_path_1e-16_ohm_m2": 17.3, "lowest_plasma_frequency_eV": 1.46, "highest_plasma_frequency_eV": 4.11, "resistivity_times_mean_free_path_along_best_axis_1e-16_ohm_m2": 12.3, "resistivity_times_mean_free_path_along_worst_axis_1e-16_ohm_m2": 88.4}, "structure": {"cell": {"a": 3.12, "c": 5.911}, "sites": [["Ti", "1a", 0, 0, 0], ["Ru", "1b", 0.5, 0.5, 0.2322], ["Pd", "1b", 0.5, 0.5, 0.7294], ["Al", "1a", 0, 0, 0.4857]], "relaxed_in": "r²SCAN", "starting_structure": "a calculated one from the Alexandria database"}, "ground_state": {"method": "r²SCAN", "program": "dft", "energy_above_hull_meV_per_atom": 77, "magnetic_order": "none"}, "notes_on_the_results": {"notes": ["The plasma frequency is 4.11 eV in the ab plane and 1.46 along c, with a root mean square of 3.46. On their own k-mesh, these sums have 0.46 states per eV and atom at the Fermi level.", "The resistivity times λ is 12.3 × 10⁻¹⁶ Ω m² in the ab plane and 88.4 along c, with a harmonic mean of 17.3."]}, "run_times": {"this_property": ["r²SCAN single point with band energies, 3 runs (4 atoms, 810 k-points): from 14 s (bands at 126 k-points) to 20 s (bands at 320 k-points) on 4 vCPUs (Intel Xeon), summing to 51 s.", "BoltzTraP2, band interpolation and Boltzmann transport, 2 runs (4 atoms, 4 bands): 5 s (126 irreducible k-points) and 7 s (324 irreducible k-points) on 4 vCPUs (AMD EPYC).", "Together these used 4.2 vCPU-minutes."]}}